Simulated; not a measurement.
{"formula": "Ti10Sn6B", "space_group": "P-31m", "property": "relaxed structure and formation energy", "method": {"name": "r²SCAN", "program": "dft", "known_error": "On alloys and other crystals with few anions or none in our tests, it missed measured formation enthalpies by 0.05 eV per atom and volumes by 1.5% on average. Its competing phases and elements may have used any of our builds. Put on one zero, their energies agreed within 0.13 meV per atom in nine of ten, but about one magnetic run in fifty ended in another state."}, "notes": ["A learned potential took the relaxation's first steps, and DFT finished it. No distortion of lower symmetry was looked for, except any that an order of spins or orbitals brings, so the crystal may be unstable against one.", "The values with spin–orbit coupling rest on a further run, with no atom moved and the spins started along c. All the others leave it out.", "The hull is built from a list of measured and predicted phases of these elements, in the same method. Most of those were relaxed by a learned potential and then loosely by DFT, which in a few left the potential's cell as it was.", "In our tests the cohesive energies of 22 transition metals missed by 0.4 eV per atom on average, and a compound carries its elements' errors in proportion.", "The states at the Fermi level are averaged over about 0.1 eV.", "A label such as Ti1 counts that element's sites, in the structure's order.", "Our list of phases has no other structure of this formula, so none was compared.", "r²SCAN puts grey tin, the reference for Sn, about 0.1 eV per atom too far below white tin, the metal (against the real difference in Mehl et al., arXiv:2010.07168). So a metal's formation energy can be about 0.1 eV too high for each Sn atom, as our fit to measured intermetallics also finds, with a wide scatter. That changes its energy above the hull only where elemental Sn is a competing phase."], "caution": "Some of these results are doubtful; see the notes after them.", "structure": {"cell": {"a": 8.039, "c": 5.466}, "sites": [["Ti", "2c", "1/3", "2/3", 0], ["Ti", "2d", "1/3", "2/3", 0.5], ["Ti", "6k", 0.2316, 0, 0.2392], ["Sn", "6k", 0.3965, 0, 0.7478], ["B", "1a", 0, 0, 0]], "relaxed_in": "r²SCAN", "before_relaxation": {"source": "a guess, made by putting other elements into another crystal's structure, and relaxing or resizing it with learned potentials", "space_group": "P-31m", "cell": {"a": 8.048, "c": 5.462}, "sites": [["Ti", "2c", "1/3", "2/3", 0], ["Ti", "2d", "1/3", "2/3", 0.5], ["Ti", "6k", 0.232, 0, 0.2394], ["Sn", "6k", 0.3961, 0, 0.7474], ["B", "1a", 0, 0, 0]]}}, "values": {"formation_energy_eV_per_atom": -0.478, "energy_above_hull_meV_per_atom": 0, "cohesive_energy_eV_per_atom": 4.75, "band_gap_eV": 0.0, "states_at_fermi_level_per_eV_per_atom": 0.73, "unenhanced_sommerfeld_coefficient_mJ_per_K2_per_mol_of_atoms": 1.72, "density_g_per_cm3": 6.52, "volume_Å3_per_atom": 18.0, "magnetic_order": "antiferromagnetic", "kind_of_order_is_decided_in_this_method": true, "net_moment_μB_per_formula_unit": 0.0, "formation_energy_with_spin_orbit_eV_per_atom": -0.479, "band_gap_with_spin_orbit_eV": 0.0, "states_at_fermi_level_with_spin_orbit_per_eV_per_atom": 0.73, "dimensions_of_bonding": 3, "is_polar": false, "nearest_neighbours_Å": {"Ti–B": 2.28, "Ti–Ti": 2.73, "Ti–Sn": 2.77}, "neighbours": {"Ti1": "8 Ti (2 at 2.73 and 6 at 3.43 Å) and 6 Sn at 2.82 Å", "Ti2": "8 Ti (2 at 2.73 and 6 at 3.47 Å) and 6 Sn at 2.81 Å", "Ti3": "1 B at 2.28 Å, 5 Sn at 2.77 to 3.08 Å and 10 Ti at 3.21 to 3.47 Å", "Sn": "9 Ti at 2.77 to 3.08 Å and 2 Sn at 3.18 and 3.22 Å", "B": "6 Ti at 2.28 Å [BTi₆ octahedron]"}, "lowest_mixture_of_other_formulas": [{"formula": "Ti5Sn3B", "space_group": "P6_3/mcm", "share_of_atoms": 0.529, "formation_energy_eV_per_atom": -0.54, "structure_is_by_analogy": true}, {"formula": "Ti5Sn3", "space_group": "P6_3/mcm", "share_of_atoms": 0.471, "formation_energy_eV_per_atom": -0.388, "structure_is_from": "the Materials Project"}], "energy_above_that_mixture_meV_per_atom": -10}, "notes_on_the_results": {"notes": ["The formation energy is relative to ω-Ti (lower in r²SCAN than its usual form), grey Sn and α-rhombohedral B.", "The relaxed crystal is itself among the listed phases, one built by analogy with a form of Ti₁₀CuSn₆.", "Only some starts reach its moments, and DFT often gives such a metal moments that the real one lacks, so this one's may not be real."]}, "run_times": {"relaxation_and_ground_state": ["The learned potential PET-MAD, first guess at the structure, which DFT may not use (17 atoms): 10 s on 4 vCPUs (Intel Xeon).", "r²SCAN single point, 5 runs (17 atoms): from 20 s (175 k-points, light settings) to 40 s (45 k-points, spin-polarised) on 4 vCPUs, summing to 2.3 min.", "r²SCAN single point, 13 runs: from 12 s (17 atoms, 324 k-points) to 77 s (34 atoms, 96 k-points, spin-polarised, light settings) on 16 vCPUs (AMD EPYC), summing to 7.8 min.", "r²SCAN relaxation, 3 runs (4 steps): from 12 s (17 atoms, 175 k-points) to 2.2 min (34 atoms, 180 k-points, spin-polarised) on 16 vCPUs (AMD EPYC), summing to 2.6 min.", "r²SCAN single point with band energies (34 atoms, 180 k-points, bands at 50 k-points, spin-polarised): 2.0 min on 16 vCPUs (AMD EPYC).", "r²SCAN single point with density of states (34 atoms, 48 k-points, 384-point k-mesh for the density of states, spin-polarised): 60 s on 16 vCPUs (AMD EPYC).", "r²SCAN+SOC single point with density of states (34 atoms, 48 k-points, 384-point k-mesh for the density of states): 2.8 min on 16 vCPUs (AMD EPYC).", "Together these used 4.5 vCPU-hours."]}}